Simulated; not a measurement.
{"formula": "CrTa2Te2Se4", "space_group": "Pc", "property": "magnetic moments under pressure", "method": {"name": "r²SCAN+rVV10, from cells of slightly less and more volume with the shape and atoms relaxed, at 0 K", "program": "dft", "known_error": "In our tests of r²SCAN on three strongly magnetic metals, the net moment's fall with pressure was within 12% of the measured one in two of them, but three times too small in YFe₂, and in 29 crystals whose d ln m/d ln V was 1 or more, another meta-GGA found no magnetic order in half, and typically differed by a factor of two in the rest."}, "notes": ["Its molecules, chains or layers are only weakly bound to one another, so the modulus, and any slope per GPa, is rough.", "The values leave out spin–orbit coupling.", "The remaining notes are on the crystal's structure and ground state.", "Without a U, r²SCAN+rVV10 can turn an insulating sulfide or selenide with moments into a metal, as r²SCAN did GaV₄S₈ in our tests, though most such metals had no gap in HSE06 either.", "r²SCAN+rVV10 can give a metal moments that are too large, or that the real one lacks, and can choose the wrong order."], "values": {"log_moment_slope_with_log_volume": 0.68, "hydrostatic_bulk_modulus_GPa": 33.0}, "structure": {"cell": {"a": 20.341, "b": 3.49, "c": 6.006, "beta": 95.79}, "sites": [["Cr", "2a", 0, 0.2465, 0], ["Ta", "2a", 0.3388, 0.25, 0.4465], ["Ta", "2a", 0.6603, 0.25, 0.2214], ["Te", "2a", 0.0889, 0.2493, 0.3651], ["Te", "2a", 0.9112, 0.249, 0.3042], ["Se", "2a", 0.2569, 0.25, 0.0845], ["Se", "2a", 0.4207, 0.25, 0.1403], ["Se", "2a", 0.5785, 0.25, 0.5274], ["Se", "2a", 0.7423, 0.25, 0.5833]], "relaxed_in": "r²SCAN+rVV10", "starting_structure": "a calculated one from the Alexandria database"}, "ground_state": {"method": "r²SCAN+rVV10", "program": "dft", "energy_above_hull_meV_per_atom": 62, "magnetic_order": "ferrimagnetic", "kind_of_order_is_decided_in_this_method": false}, "notes_on_the_results": {"notes": ["With 2% less and more volume (steps of 0.02 in ln V), and the shape and atoms relaxed, in the same magnetic order, the pressure changes by +0.74 and −0.58 GPa, which is a bulk modulus of 33.0 GPa. Each 1% of volume changes a by 0.71%, b by 0.15% and c by 0.14%, and the angles too.", "The integral of the spin density's size, which is 0.58 μB per atom, changes by −1.38% when squeezed and by +1.32% when stretched, so d ln m/d ln V is 0.68. The net moment changes by +0.004 and −0.003 μB per formula unit.", "The remaining notes are on the crystal's structure and ground state.", "The crystal's structure is within 0.1 Å of space group R3m.", "The crystal's relaxation began in space group P3m1 with 9 atoms in the primitive cell, and didn't keep that symmetry.", "Its opposed Cr and Ta moments are equal, as in an antiferromagnet, and it counts as ferrimagnetic only because no symmetry relates their sites."]}, "run_times": {"this_property": ["r²SCAN+rVV10 relaxation in a fixed cell, 7 runs (36 atoms, 112 k-points, spin-polarised): from 3.3 min (1 step) to 8.2 min (4 steps) on 16 vCPUs (AMD EPYC), summing to 43 min."]}}